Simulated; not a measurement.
{"formula": "CuMn5O12", "space_group": "C2/m", "property": "dielectric response", "method": {"name": "r²SCAN+U+rVV10 (U = 1.7 eV on Mn) finite displacements for the vibrations and the Born charges, by forces and Berry phases, and HSE06 perturbation theory for the electronic permittivity, at 0 K, in its magnetic order", "program": "dft", "known_error": "In our tests of this method on magnetic insulators in which HSE06 gave a value, most of them with a U, the electronic permittivity was typically 5% from the measured one (12 crystals, whose mean errors reached 10%), and the static one typically 7% (15, many measured at room temperature, whose mean errors reached 21%), but no tested crystal was made of layers or chains."}, "notes": ["Perturbation theory here doesn't take r²SCAN with spin, so the electronic permittivity is HSE06's, on the same structure.", "The indices and the reflectance, at normal incidence, hold well below the gap and above the vibrations, and the polarisability is by Clausius and Mossotti's relation. A single permittivity is a mean over directions, and the single index and the reflectance follow from the mean electronic permittivity. The principal indices are listed lowest first, and the birefringence is their spread.", "Tensors have x along a and y in the plane of a and b, and a Born tensor is that of the atom at its site's listed position, with a row for each direction of the field. An element's sites are numbered in the structure's order.", "The listed frequencies are harmonic, at Γ and transverse, with each degenerate set given once, and a negative one is imaginary. Stability away from Γ wasn't calculated.", "The remaining notes are on the crystal's structure and ground state.", "r²SCAN binds monovalent Cu in oxides too weakly against divalent Cu and the metal, by about 0.1 eV for each Cu atom in our test against measurement. So it makes Cu₂O unstable against CuO and Cu, though the real one is stable.", "r²SCAN+U+rVV10 can choose the wrong magnetic order, or give one to a crystal that really has none."], "caution": "Some of these results are doubtful; see the notes after them.", "values": {"static_permittivity": null, "electronic_permittivity": 8.11, "ionic_permittivity": null, "refractive_index": 2.85, "principal_refractive_indices": [1.838, 3.191, 3.284], "birefringence": 1.446, "reflectance_below_the_gap": 0.231, "electronic_polarisability_Å3_per_formula_unit": 31.4, "static_permittivity_tensor": null, "electronic_permittivity_tensor": [[10.2, 0, -0.12], [0, 10.8, 0], [-0.12, 0, 3.38]], "born_charges_e": [{"site": "Cu", "mean": 2.34, "tensor": [[3.54, 0, 0.11], [0, 3.03, 0], [0, 0, 0.45]]}, {"site": "Mn1", "mean": 4.25, "tensor": [[5.68, 0, -0.02], [0, 5.76, 0], [0.13, 0, 1.3]]}, {"site": "Mn2", "mean": 4.76, "tensor": [[6.97, 0, 0.05], [0, 6.23, 0], [-0.04, 0, 1.08]]}, {"site": "Mn3", "mean": 4.24, "tensor": [[5.67, 0, -0.06], [0, 5.73, 0], [-0.07, 0, 1.31]]}, {"site": "O1", "mean": -2.08, "tensor": [[-2.8, 0, 0.03], [0, -2.82, 0], [-0.01, 0, -0.62]]}, {"site": "O2", "mean": -1.89, "tensor": [[-2.71, 0, 0.23], [0, -2.66, 0], [-0.03, 0, -0.31]]}, {"site": "O3", "mean": -2.15, "tensor": [[-2.84, -0.05, 0.02], [0.05, -2.89, 0], [0, 0, -0.73]]}, {"site": "O4", "mean": -2.01, "tensor": [[-3.03, 0.15, -0.17], [0.05, -2.55, -0.31], [0.04, -0.02, -0.44]]}], "infrared_active_frequencies_cm-1": [40, 40, 79, 204, 217, 347, 350, 406, 409, 430, 450, 468, 469, 475, 477, 478, 480, 488, 488, 551, 572, 584, 590, 596, 603, 617, 639], "permittivity_that_each_adds": null, "other_optical_frequencies_cm-1": [-202, 203, 217, 388, 405, 407, 409, 434, 448, 450, 477, 482, 486, 510, 533, 538, 544, 571, 576, 584, 589, 592, 603, 617], "highest_polar_longitudinal_frequency_cm-1": 692}, "structure": {"cell": {"a": 4.943, "b": 8.627, "c": 8.907, "beta": 80.06}, "sites": [["Cu", "2a", 0, 0, 0], ["Mn", "2d", 0, 0.5, 0.5], ["Mn", "4g", 0, 0.3314, 0], ["Mn", "4h", 0, 0.1666, 0.5], ["O", "4i", 0.1326, 0, 0.6076], ["O", "4i", 0.2916, 0, 0.1053], ["O", "8j", 0.1327, 0.3335, 0.6078], ["O", "8j", 0.2064, 0.1706, 0.8901]], "relaxed_in": "r²SCAN+U+rVV10 (U = 1.7 eV on Mn)", "starting_structure": "a calculated one from the Alexandria database"}, "ground_state": {"method": "r²SCAN+U+rVV10", "program": "dft", "energy_above_hull_meV_per_atom": 126, "magnetic_order": "ferrimagnetic", "kind_of_order_is_decided_in_this_method": false}, "notes_on_the_results": {"notes": ["Light that passes straight through the layers has indices of 3.190 and 3.284, which differ by 0.094.", "The static permittivity is too unsure to count as a result. A vibration at Γ is imaginary, at 202i cm⁻¹, so in r²SCAN+U+rVV10 the crystal would distort, unless zero-point motion or heat holds it. The ions' response holds only at a minimum. Moving the atoms along the vibration at 202i cm⁻¹ would lower the space group to P-1. As calculated, the static permittivity would be 21.5 along b, and from 3.69 to 22.5 in the plane of a and c, with a mean of 15.9.", "The lowest optical vibration's kinetic energy is 92% O, and the highest one's 64% O and 35% Mn.", "By site, the lowest vibration's kinetic energy is 91% O4.", "Where the gap without exact exchange is narrow or closed, as it is here, HSE06's electronic permittivity can be far off.", "The structure's symmetry forbids piezoelectricity.", "For comparison, the crystal was relaxed again and calculated wholly in PBEsol, with a U of 7 eV on Cu and 3.9 eV on Mn, without dispersion forces. Its volume there is 11.7% larger. Its gap on the k-mesh is then 0.48 eV. That gives a mean electronic permittivity of 9.15 and no firm static one, with the lowest vibration at 218i cm⁻¹. That relaxation, and any run in PBEsol with phonons or Berry phases, count in this record's times, but not in its values.", "The remaining notes are on the crystal's structure and ground state.", "The magnetic order is undecided, since the lowest states are too close to rank with confidence.", "The crystal has moments on Cu, which has no U, and in our tests on such compounds the gap in r²SCAN+U+rVV10 was typically a third of HSE06's."]}, "run_times": {"this_property": ["r²SCAN+U+rVV10 finite-difference Γ-point phonons with their ground state (18 atoms, 245 k-points, spin-polarised): 11 min on 16 vCPUs (AMD EPYC).", "r²SCAN+U+rVV10 single point with Berry-phase polarisation, 31 runs (18 atoms, 320 k-points, spin-polarised): 18 s to 2.3 min each on 16 vCPUs, summing to 45 min.", "HSE06 single point (18 atoms, 48 k-points, spin-polarised): 2.3 min on 16 vCPUs (AMD EPYC).", "HSE06 DFPT permittivity and Born charges with their ground state (18 atoms, 48 k-points, further k-points of its own for the field's response, spin-polarised): 13 min on 32 vCPUs (Intel Xeon).", "PBEsol+U single point, 8 runs (18 atoms, spin-polarised): from 13 s (30 k-points, light settings) to 56 s (60 k-points) on 4 vCPUs (Intel Xeon), summing to 3.8 min.", "PBEsol+U single point (18 atoms, 240 k-points, spin-polarised): 28 s on 16 vCPUs (Intel Xeon).", "PBEsol+U search for the lowest filling of the orbitals, 2 runs (18 atoms, spin-polarised, light settings): 14 s (12 k-points) and 46 s (18 k-points) on 4 vCPUs (Intel Xeon).", "PBEsol+U relaxation, 3 runs (18 atoms, spin-polarised): from 10 s (108 k-points, 2 steps) to 28 s (108 k-points, 11 steps) on 16 vCPUs, summing to 63 s.", "PBEsol+U single point with band energies, 3 runs (18 atoms, 245 k-points, spin-polarised): from 21 s (bands at 49 k-points) to 51 s (bands at 208 k-points) on 16 vCPUs (Intel Xeon), summing to 1.7 min.", "PBEsol+U DFPT Γ-point phonons, permittivity and Born charges with their ground state (18 atoms, 245 k-points, further k-points of its own for the field's response, spin-polarised): 3.2 min on 16 vCPUs (AMD EPYC).", "Together these used 24 vCPU-hours."]}}